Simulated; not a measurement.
{"formula": "Sc4Ni2InSi4", "space_group": "C2/m", "property": "relaxed structure and formation energy", "method": {"name": "r²SCAN", "program": "dft", "known_error": "On alloys and other crystals with few anions or none in our tests, it missed measured formation enthalpies by 0.05 eV per atom and volumes by 1.5% on average. Its competing phases and elements may have used one too. Put on one zero, their energies agreed within 0.13 meV per atom in nine of ten, but about one magnetic run in fifty ended in another state."}, "notes": ["A learned potential took the relaxation's first steps, and DFT finished it. No distortion of lower symmetry was looked for, except any that an order of spins or orbitals brings, so the crystal may be unstable against one.", "The hull is built from a list of measured and predicted phases of these elements, in the same method. Most of those were relaxed by a learned potential and then loosely by DFT, which in a few left the potential's cell as it was.", "In our tests the cohesive energies of 22 transition metals missed by 0.4 eV per atom on average, and a compound carries its elements' errors in proportion.", "The states at the Fermi level are averaged over about 0.1 eV.", "A label such as Sc1 counts that element's sites, in the structure's order.", "Our list of phases has no other structure of this formula, so none was compared."], "structure": {"cell": {"a": 14.51, "b": 3.951, "c": 6.658, "beta": 108.33}, "sites": [["Sc", "4i", 0.3427, 0, 0.0658], ["Sc", "4i", 0.4138, 0, 0.6157], ["Ni", "4i", 0.2208, 0, 0.6234], ["In", "2a", 0, 0, 0], ["Si", "4i", 0.0677, 0, 0.6549], ["Si", "4i", 0.1996, 0, 0.2569]], "relaxed_in": "r²SCAN", "before_relaxation": {"source": "a calculated one, made by putting other elements into a structure from the Materials Project or the Crystallography Open Database and relaxing it with the learned potential PET-OMat", "space_group": "C2/m", "cell": {"a": 14.582, "b": 3.984, "c": 6.659, "beta": 108.35}, "sites": [["Sc", "4i", 0.3436, 0, 0.067], ["Sc", "4i", 0.4144, 0, 0.614], ["Ni", "4i", 0.2212, 0, 0.6233], ["In", "2a", 0, 0, 0], ["Si", "4i", 0.0677, 0, 0.656], ["Si", "4i", 0.1985, 0, 0.2542]]}}, "values": {"formation_energy_eV_per_atom": -0.835, "energy_above_hull_meV_per_atom": 0, "cohesive_energy_eV_per_atom": 5.06, "band_gap_eV": 0.0, "states_at_fermi_level_per_eV_per_atom": 0.31, "unenhanced_sommerfeld_coefficient_mJ_per_K2_per_mol_of_atoms": 0.74, "density_g_per_cm3": 4.81, "volume_Å3_per_atom": 16.47, "magnetic_order": "none", "dimensions_of_bonding": 3, "is_polar": false, "nearest_neighbours_Å": {"Ni–Si": 2.3, "Sc–Si": 2.74, "In–Si": 2.77}, "neighbours": {"Sc1": "5 Si (2 at 2.74, 1 at 2.76 and 2 at 2.84 Å), 3 Ni (1 at 2.92 and 2 at 3.20 Å), 2 In at 3.15 Å and 5 Sc at 3.23 to 3.50 Å", "Sc2": "7 Si at 2.74 to 3.27 Å, 3 Ni (1 at 2.82 and 2 at 2.88 Å), 2 In at 3.16 Å and 4 Sc at 3.33 to 3.50 Å", "Ni": "4 Si (3 at 2.30 and 1 at 2.36 Å), 6 Sc at 2.82 to 3.20 Å and 2 Ni at 2.86 Å", "In": "4 Si (2 at 2.77 and 2 at 2.86 Å) and 8 Sc (4 at 3.15 and 4 at 3.16 Å) [distorted cuboctahedron]", "Si1": "1 Ni at 2.30 Å, 1 Si at 2.36 Å (Ni–Si–Si 119°), 6 Sc (4 at 2.74 and 2 at 2.93 Å) and 1 In at 2.77 Å", "Si2": "3 Ni (2 at 2.30 and 1 at 2.36 Å), 5 Sc (1 at 2.76, 2 at 2.84 and 2 at 2.87 Å) and 1 In at 2.86 Å"}, "shortest_distances_of_other_pairs_Å": {"In–In": 3.95}, "lowest_mixture_of_other_formulas": [{"formula": "Sc3Ni2Si3", "space_group": "Cmcm", "share_of_atoms": 0.323, "formation_energy_eV_per_atom": -0.904, "structure_is_from": "the Materials Project"}, {"formula": "Sc3NiSi3", "space_group": "C2/m", "share_of_atoms": 0.283, "formation_energy_eV_per_atom": -0.89, "structure_is_from": "the Materials Project"}, {"formula": "Sc3Ni2Si4", "space_group": "Pnma", "share_of_atoms": 0.273, "formation_energy_eV_per_atom": -0.863, "structure_is_from": "the Materials Project"}, {"formula": "ScIn3", "space_group": "Pm-3m", "share_of_atoms": 0.121, "formation_energy_eV_per_atom": -0.396, "structure_is_from": "the Materials Project"}], "energy_above_that_mixture_meV_per_atom": -8}, "notes_on_the_results": {"notes": ["The formation energy is relative to hcp Sc (ferromagnetic in r²SCAN, unlike the real metal; the moments lower it by about 40 meV per atom), ferromagnetic fcc Ni, tetragonal In and diamond Si.", "The relaxed crystal is itself among the listed phases, one from our own calculations.", "No lower state came from starting with parallel or opposed spins."]}, "run_times": {"relaxation_and_ground_state": ["r²SCAN single point, 5 runs (11 atoms): from 10 s (200 k-points, light settings) to 27 s (60 k-points, spin-polarised) on 4 vCPUs (AMD EPYC), summing to 76 s.", "r²SCAN single point, 9 runs: from 9 s (11 atoms, 200 k-points, spin-polarised, light settings) to 27 s (22 atoms, 96 k-points, spin-polarised, light settings) on 16 vCPUs (AMD EPYC), summing to 2.2 min.", "r²SCAN relaxation (11 atoms, 225 k-points, 5 steps): 13 s on 16 vCPUs (AMD EPYC).", "r²SCAN single point with band energies (11 atoms, 240 k-points, bands at 366 k-points): 11 s on 16 vCPUs (AMD EPYC).", "Together these used 47 vCPU-minutes."]}}